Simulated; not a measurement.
{"fragment": "HCOOH", "formula": "CH2O2", "face": "Ru(0001)", "about": "Part of a network of reactions for the thermal atomic layer deposition of Ru on itself. The slab was cut from the crystal at rev-vdW-DF2's lattice (a = 2.711, c = 4.276 Å), and is 6.4 Å thick, with its lowest 50% of atoms held. In rev-vdW-DF2's tests of this slab with Cl, CO and an adatom, a finer k-mesh than the energies' moved an energy of adsorption by up to 0.01 eV (0.5%), a wider cell (where the site was the same) by 0.01 eV (0.6%), and more held layers by 0.07 eV (3.3%), where the percentages are of those energies' mean size.", "method": "Plane-wave PAW DFT. rev-vdW-DF2 made the structures and vibrations, from starts that learned potentials proposed, and r²SCAN+rVV10, optB88-vdW and RPBE are single points on those structures. optB88-vdW is close kin to rev-vdW-DF2, so their agreement shows little, and RPBE has no dispersion, so it binds large fragments too weakly. A star marks what is adsorbed. Each fragment is alone in its cell on a clean face, where a film that grows is crowded and rough. Energies are electronic, with no zero-point energy unless they say so. The slab is Ru64, with its lowest 32 atoms held, in a cell of 1.02 nm² by 25 Å, with a dipole correction. Its k-mesh is 2×2 shifted for structures and 3×3 shifted for energies, which are extrapolated from a Gaussian smearing of 0.2 eV. Each energy had a search for lower electronic states. rev-vdW-DF2's also tested for a magnet, and the other methods have spin only where it found one. Free molecules and solids were relaxed in rev-vdW-DF2 too, in cells and meshes of their own, and each method has one cutoff for them and the slab. Atoms count as bonded within 1.22 times the sum of their covalent radii plus 0.1 Å, and hollows of different stacking aren't told apart. Wavenumbers are with the slab held still, so by the reduced mass the stretch of a bond to one of its atoms is too low, by up to about half where that atom is much the lighter.", "search": "The learned potential PET-MAD relaxed 112 starts, which were made by docking it at random sites. It then tried 64 changes to the lowest. Another learned potential relaxed 144 more starts. DFT relaxed 5 of the proposed structures.", "known_errors": ["Against 9 binding energies of H, O and small molecules on Ru, Rh and Ir, derived from measurements, the mean absolute error was 0.33 eV (29% of the mean size) in rev-vdW-DF2, 0.49 (43%) in r²SCAN+rVV10, 0.33 (29%) in optB88-vdW and 0.29 (25%) in RPBE. In rev-vdW-DF2, all of them were too strong. RPBE's error is mostly that of NH₃ and two alkanes, which it binds too weakly or not at all. In rev-vdW-DF2, 7 differences between them of over 0.2 eV (0.61 on average) were 25% off, and 100% had the right sign. So rev-vdW-DF2 missed our pass mark (0.2 eV and 25%, with differences under 50% off and 85% right in sign). Trends between faces are barely tested. No measured case had a halogen, a precursor or a large ligand, or was on Mo or a compound.", "A random 75 early fragments were searched again, about three times as hard and from another seed. In rev-vdW-DF2 that found a state over 0.1 eV lower (3% of a mean formation energy) in 6 of them, by at most 0.8 eV. The larger ones among them had had about 50 to 65 starts on PET-MAD, where later ones have 112."], "first_starts_that_became_something_else_on_PET-MAD": {"COOH* + H*": 14}, "adsorption_energy_eV": {"reaction": "HCOOH(g) → HCOOH*", "rev-vdW-DF2": -0.84, "r²SCAN+rVV10": -1.02, "optB88-vdW": -0.86, "RPBE": -0.19, "range": "0.83 eV, 114% of their mean size (0.18 eV without RPBE)", "signs": "agree"}, "formation_energy_eV": {"reaction": "2 H2O(g) + CH4(g) → HCOOH* + 3 H2(g)", "rev-vdW-DF2": 1.13, "r²SCAN+rVV10": 1.23, "optB88-vdW": 1.04, "RPBE": 1.95, "range": "0.91 eV, 68% of their mean size (0.19 eV without RPBE)", "signs": "agree"}, "desorption": {"about": "Whole, by detailed balance with an ideal gas, assuming that every collision sticks with no barrier, on 15 sites a nm². It may react sooner. The adsorbate's atoms vibrate harmonically on a rigid slab, with imaginary modes and those under 50 cm⁻¹ raised to that, which understates the entropy of what is loosely bound.", "°C": [200, 300, 400], "rev-vdW-DF2_zero_point_change_on_adsorbing_eV": 0.01, "free_energy_of_adsorption_at_10_Pa_eV": {"rev-vdW-DF2": [0.37, 0.61, 0.85], "r²SCAN+rVV10": [0.19, 0.43, 0.67], "optB88-vdW": [0.34, 0.59, 0.83]}, "log10_rate_constant_per_s": {"rev-vdW-DF2": [8.0, 9.4, 10.4], "r²SCAN+rVV10": [6.1, 7.8, 9.0], "optB88-vdW": [7.7, 9.2, 10.2], "range": [1.9, 1.6, 1.4]}, "unbound_at_this_structure_or_too_weakly_bound_for_a_rate_in": ["RPBE"]}, "in_rev-vdW-DF2": {"bonded": "O to 1 Ru", "bonds_to_the_slab_Å": {"O1–Ru(s)": [2.17]}, "own_bonds_Å": {"O1–C2": 1.24, "C2–H3": 1.1, "C2–O4": 1.31, "O4–H5": 1.02}, "bader_charge_e": -0.06, "bader_charges_e": {"O1": -1.14, "C2": 1.56, "H3": 0.1, "O4": -1.1, "H5": 0.51}, "work_function_eV": {"clean": 5.3, "with_it": 4.65}, "d_band_centre_of_the_bonded_atoms_when_clean_eV": -1.46, "largest_move_of_a_slab_atom_Å": 0.06, "wavenumbers_cm-1": "58 65 93 144 260 282 651 726 968 1145 1293 1352 1592 2733 3009", "poses_and_their_eV_above_it_on_the_structures_mesh": [["O to 1 Ru", 0.0], ["O to 1 Ru (×2); C to 1 Ru", 0.1], ["O to 1 Ru (×2); C to 2 Ru; H to 1 Ru", 0.23], ["O to 1 Ru (×2); C to 2 Ru", 0.25], ["O to 1 Ru", 0.26]], "structure_Å": "O1 0.00 0.00 2.21; C2 0.01 -0.80 3.15; H3 0.01 -0.43 4.19; O4 0.01 -2.11 3.08; H5 0.01 -2.40 2.10; Ru(s) 0.00 -0.30 0.06"}, "run_times": ["a search for a fragment's poses with the learned potential PET-MAD (69 atoms): 489 s on 16 vCPUs (AMD EPYC).", "relaxations with a learned potential, and not DFT (69 atoms): 16 s on one shared H100.", "rev-vdW-DF2 relaxation of a slab, 6 runs (64 to 69 atoms): 29 to 179 s each on 16 vCPUs (AMD EPYC).", "rev-vdW-DF2 single point on a slab, with a search for lower electronic states, 4 runs (64 to 69 atoms): 18 to 319 s each on 16 vCPUs (AMD EPYC).", "r²SCAN+rVV10 single point on a slab, with a search for lower electronic states, 2 runs (64 to 69 atoms): 115 to 192 s each on 16 vCPUs (AMD EPYC).", "optB88-vdW single point on a slab, with a search for lower electronic states, 2 runs (64 to 69 atoms): 35 to 69 s each on 16 vCPUs (AMD EPYC).", "RPBE single point on a slab, with a search for lower electronic states, 2 runs (64 to 69 atoms): 31 to 48 s each on 16 vCPUs (AMD EPYC).", "rev-vdW-DF2 force constants of an adsorbate by finite differences in the DFT code (69 atoms): 554 s on 16 vCPUs (AMD EPYC)."]}